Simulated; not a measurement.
{"formula": "TaCoRhCu", "space_group": "Pmmm", "property": "magnetic ground state among collinear orders", "method": {"name": "r²SCAN", "program": "dft", "known_error": "On metals of V to Ni other than oxides and halides in our tests, it told rightly whether a magnet has a net moment or is an antiferromagnet in 82 of 96, made strong magnets' net moments 14% too large on average, and gave moments to 13 of 22 that have no magnetic order. Its competing phases and elements may have used any of our builds. Put on one zero, their energies agreed within 0.13 meV per atom in nine of ten, but about one magnetic run in fifty ended in another state."}, "notes": ["The values leave out spin–orbit coupling.", "r²SCAN puts the magnetic metals Cr, Fe and Co too low in energy beside many of their compounds, so one that has been made can seem unstable, most of all where that element is among its competing phases."], "values": {"magnetic_order": "none", "kind_of_order_is_decided_in_this_method": true, "net_moment_μB_per_formula_unit": 0.0}, "structure": {"cell": {"a": 3.469, "b": 3.824, "c": 3.938}, "sites": [["Ta", "1a", 0, 0, 0], ["Co", "1f", 0.5, 0.5, 0], ["Rh", "1d", 0.5, 0, 0.5], ["Cu", "1g", 0, 0.5, 0.5]], "relaxed_in": "r²SCAN", "starting_structure": "a calculated one from the Alexandria database"}, "ground_state": {"method": "r²SCAN", "program": "dft", "energy_above_hull_meV_per_atom": 69}, "notes_on_the_results": {"notes": ["No lower state came from starting with parallel or opposed spins."]}}